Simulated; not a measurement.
{"formula": "YP3O9", "space_group": "P2_1/m", "property": "spin–orbit splittings at the band edges", "method": {"name": "r²SCAN with spin–orbit coupling", "program": "dft", "known_error": "In our tests on 11 semiconductors with no atom heavier than tellurium, r²SCAN's split-off energies were typically 5% under the measured ones (in Carrier and Wei, arXiv:cond-mat/0403409), while its gaps are usually too narrow, and its spin splittings have had only one test against measurement (Sakano et al., arXiv:1205.3005)."}, "notes": ["The bands, and so the gap, were made self-consistent with spin–orbit coupling, with no atom moved.", "The crystal has an inversion, which with time reversal keeps every level twofold, so no band's spins are split.", "Coordinates of k are in the reciprocal axes of the conventional cell.", "The remaining notes are on the crystal's structure and ground state.", "The gap in r²SCAN is typically 20 to 30% too narrow, by our tests."], "values": {"r²SCAN_gap_without_the_coupling_eV": 6.63, "r²SCAN_gap_with_the_coupling_eV": 6.63, "valence_top_at": "zone-boundary point k = (0.5, 0, 0)", "conduction_bottom_at": "Γ", "valence_spin_splitting_meV": 0, "valence_spin_splitting_coefficient_α_eV_Å": 0, "conduction_spin_splitting_meV": 0, "conduction_spin_splitting_coefficient_α_eV_Å": 0}, "structure": {"cell": {"a": 7.008, "b": 9.714, "c": 11.047, "beta": 91.86}, "sites": [["Y", "2e", 0.1731, 0.25, 0.4633], ["Y", "2e", 0.3117, 0.25, 0.9815], ["P", "2e", 0.6851, 0.25, 0.3727], ["P", "2e", 0.8224, 0.25, 0.8949], ["P", "4f", 0.2663, 0.0102, 0.2326], ["P", "4f", 0.3271, 0.0339, 0.716], ["O", "2e", 0.4904, 0.25, 0.4228], ["O", "2e", 0.626, 0.25, 0.9424], ["O", "2e", 0.8524, 0.25, 0.4595], ["O", "2e", 0.989, 0.25, 0.9816], ["O", "4f", 0.1492, 0.0864, 0.32], ["O", "4f", 0.151, 0.6251, 0.1974], ["O", "4f", 0.2292, 0.0911, 0.6057], ["O", "4f", 0.2804, 0.0902, 0.8363], ["O", "4f", 0.2959, 0.6279, 0.723], ["O", "4f", 0.3279, 0.0839, 0.122], ["O", "4f", 0.449, 0.5503, 0.3052]], "relaxed_in": "r²SCAN", "starting_structure": "a measured one from the Crystallography Open Database"}, "ground_state": {"method": "r²SCAN", "program": "dft", "energy_above_hull_meV_per_atom": 0, "magnetic_order": "none"}, "notes_on_the_results": {"notes": ["Without the coupling, neither edge is a threefold level that lies clear of the other bands, so no split-off energy is given."]}, "run_times": {"this_property": ["r²SCAN+SOC single point with band energies (52 atoms, 12 k-points, with a search for the band edges over many further k-points): 74 s on 16 vCPUs (AMD EPYC)."]}}